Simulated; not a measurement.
{"fragment": "SiCl2N(C(CH3)(NCH(CH3)2))(CH(CH3)2)", "formula": "SiC8H17N2Cl2", "face": "CoSi₂(111)", "about": "Part of a network of reactions for the thermal atomic layer deposition of CoSi2 on itself. The slab was cut from the crystal at rev-vdW-DF2's lattice (a = 5.349 Å), and is 10.7 Å thick, with its lowest 50% of atoms held and Si outermost. In rev-vdW-DF2 it had the lowest surface energy of 18 endings of 9 low-index faces that aren't polar, each in its smallest cell, at chemical potentials midway between those of the film's equilibria with its two neighbouring solids. In rev-vdW-DF2's tests of this slab with Cl, CO and an adatom, a finer k-mesh than the energies' moved an energy of adsorption by up to 0.02 eV (1.6%), a wider cell (where the site was the same) by 0.01 eV (1.2%), and more held layers by 0.09 eV (7.5%), where the percentages are of those energies' mean size.", "method": "Plane-wave PAW DFT. rev-vdW-DF2 made the structures and vibrations, from starts that learned potentials proposed, and r²SCAN+rVV10, optB88-vdW and RPBE are single points on those structures. optB88-vdW is close kin to rev-vdW-DF2, so their agreement shows little, and RPBE has no dispersion, so it binds large fragments too weakly. A star marks what is adsorbed. Each fragment is alone in its cell on a clean face, where a film that grows is crowded and rough. Energies are electronic, with no zero-point energy unless they say so. The slab is Co48Si96, with its lowest 72 atoms held, in a cell of 1.49 nm² by 30 Å, with a dipole correction. Its k-mesh is 2×2 shifted for structures and 3×3 shifted for energies, which are extrapolated from a Gaussian smearing of 0.2 eV. Each energy had a search for lower electronic states. rev-vdW-DF2's also tested for a magnet, and the other methods have spin only where it found one. Free molecules and solids were relaxed in rev-vdW-DF2 too, in cells and meshes of their own, and each method has one cutoff for them and the slab. Atoms count as bonded within 1.22 times the sum of their covalent radii plus 0.1 Å, and hollows of different stacking aren't told apart. Wavenumbers are with the slab held still, so by the reduced mass the stretch of a bond to one of its atoms is too low, by up to about half where that atom is much the lighter.", "search": "The learned potential PET-MAD relaxed 112 starts, which were made by docking it at random sites. It then tried 96 changes to the lowest. Another learned potential relaxed 144 more starts. DFT relaxed 4 of the proposed structures.", "known_errors": ["Against 9 binding energies of H, O and small molecules on Ru, Rh and Ir, derived from measurements, the mean absolute error was 0.33 eV (29% of the mean size) in rev-vdW-DF2, 0.49 (43%) in r²SCAN+rVV10, 0.33 (29%) in optB88-vdW and 0.29 (25%) in RPBE. In rev-vdW-DF2, all of them were too strong. RPBE's error is mostly that of NH₃ and two alkanes, which it binds too weakly or not at all. In rev-vdW-DF2, 7 differences between them of over 0.2 eV (0.61 on average) were 25% off, and 100% had the right sign. So rev-vdW-DF2 missed our pass mark (0.2 eV and 25%, with differences under 50% off and 85% right in sign). Trends between faces are barely tested. No measured case had a halogen, a precursor or a large ligand, or was on Mo or a compound.", "A random 75 early fragments were searched again, about three times as hard and from another seed. In rev-vdW-DF2 that found a state over 0.1 eV lower (3% of a mean formation energy) in 6 of them, by at most 0.8 eV. The larger ones among them had had about 50 to 65 starts on PET-MAD, where later ones have 112."], "first_starts_that_became_something_else_on_PET-MAD": {"CH3CH(CH3)NCCH3* + SiCl2NCH(CH3)2*": 13, "SiClN(C(CH3)(NCH(CH3)2))(CH(CH3)2)* + Cl*": 12, "[CH3][CH]([CH3])[N]1[C]2([CH3])[N]([CH]([CH3])[CH3])[Si]12[Cl]* + Cl*": 6, "[CH3][CH]([CH3])[N]1[C]2([CH3])[N]([CH]([CH3])[CH3])[Si]12([Cl])[Cl]*": 4, "others": 9}, "formation_energy_eV": {"reaction": "8 CH4(g) + 2 NH3(g) + SiH4(g) + 2 HCl(g) → SiCl2N(C(CH3)(NCH(CH3)2))(CH(CH3)2)* + 13.5 H2(g)", "rev-vdW-DF2": 2.72, "r²SCAN+rVV10": 3.31, "optB88-vdW": 2.5, "RPBE": 6.97, "range": "4.47 eV, 115% of their mean size (0.81 eV without RPBE)", "signs": "agree"}, "in_rev-vdW-DF2": {"bonded": "N to 1 Si; Si to 1 Co and 2 Si", "bonds_to_the_slab_Å": {"N6–Si(s)": [1.94], "Si28–Co(s)": [2.22], "Si28–Si(s)": [2.81, 2.92]}, "own_bonds_Å": {"C1–C5": 1.5, "C5–N6": 1.33, "N6–C7": 1.5, "C7–C9": 1.53, "C7–C13": 1.54, "C5–N17": 1.35, "N17–C18": 1.5, "C18–C20": 1.54, "C18–C24": 1.53, "N17–Si28": 1.83, "Si28–Cl29": 2.12, "Si28–Cl30": 2.13}, "bader_charge_e": -0.33, "bader_charges_e": {"C1": 0.02, "C5": 1.03, "N6": -1.34, "C7": 0.3, "C9": 0.02, "C13": 0.01, "N17": -1.4, "C18": 0.32, "C20": 0.02, "C24": 0.01, "Si28": 1.97, "Cl29": -0.74, "Cl30": -0.74}, "work_function_eV": {"clean": 5.15, "with_it": 4.2}, "d_band_centre_of_the_bonded_atoms_when_clean_eV": -1.25, "largest_move_of_a_slab_atom_Å": 0.35, "poses_and_their_eV_above_it_on_the_structures_mesh": [["N to 1 Si; Si to 1 Co and 2 Si", 0.0], ["N to 1 Si; Si to 1 Co and 1 Si", 0.19], ["N to 1 Si; Si to 1 Co and 1 Si", 0.32]], "structure_Å": "C1 0.00 0.00 4.39; H2 -0.42 0.89 4.86; H3 -0.15 -0.84 5.07; H4 1.08 0.17 4.25; C5 -0.70 -0.25 3.08; N6 -0.87 0.73 2.19; C7 -0.59 2.16 2.53; H8 -0.60 2.65 1.54; C9 -1.74 2.79 3.32; H10 -2.69 2.65 2.78; H11 -1.56 3.87 3.43; H12 -1.85 2.35 4.32; C13 0.79 2.51 3.12; H14 1.58 1.85 2.73; H15 1.03 3.53 2.80; H16 0.82 2.49 4.22; N17 -1.21 -1.47 2.84; C18 -0.66 -2.73 3.45; H19 -1.04 -3.51 2.77; C20 -1.20 -3.06 4.85; H21 -1.17 -4.15 4.99; H22 -2.24 -2.73 4.97; H23 -0.59 -2.61 5.65; C24 0.86 -2.82 3.38; H25 1.37 -2.17 4.10; H26 1.23 -2.59 2.37; H27 1.16 -3.86 3.61; Si28 -2.75 -1.54 1.85; Cl29 -3.67 -3.26 2.68; Cl30 -3.90 -0.07 2.87; Si(s) -1.36 0.53 0.33; Co(s) -2.54 -1.38 -0.36; Si(s) -4.82 -1.42 -0.05"}, "run_times": ["a search for a fragment's poses with the learned potential PET-MAD (174 atoms): 3,232 s on 16 vCPUs (Intel Xeon).", "relaxations with a learned potential, and not DFT (174 atoms): 31 s on one shared H100.", "rev-vdW-DF2 relaxation of a slab, 5 runs (144 to 174 atoms): 66 to 2,849 s each on 16 vCPUs (AMD EPYC, Intel Xeon).", "rev-vdW-DF2 single point on a slab, with a search for lower electronic states, 3 runs (144 to 174 atoms): 41 to 751 s each on 16 vCPUs (AMD EPYC).", "r²SCAN+rVV10 single point on a slab, with a search for lower electronic states, 2 runs (144 to 174 atoms): 256 to 444 s each on 16 vCPUs (AMD EPYC, Intel Xeon).", "optB88-vdW single point on a slab, with a search for lower electronic states, 2 runs (144 to 174 atoms): 76 to 132 s each on 16 vCPUs (AMD EPYC).", "RPBE single point on a slab, with a search for lower electronic states, 2 runs (144 to 174 atoms): 65 to 71 s each on 16 vCPUs (AMD EPYC).", "rev-vdW-DF2 force constants of an adsorbate by finite differences in the DFT code, 5 runs (174 atoms): 1,165 to 3,959 s each on 16 vCPUs (AMD EPYC, Intel Xeon)."]}